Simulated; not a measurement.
{"formula": "ScMgPdPt", "space_group": "P4mm", "property": "Bader charges", "method": {"name": "r²SCAN, with Bader's analysis of the density", "program": "our DFT code", "known_error": "In our tests on over 100 crystals, our DFT code's and VASP's mean charges of an element differed by 0.01 e in the median, and by about 0.3 e at most, in perchlorates, where our DFT code's match a calculation with all the electrons."}, "notes": ["A Bader charge is not an oxidation state: in a salt it's usually smaller, and in an alloy it also counts how the atoms share the space.", "Our own script averages the atoms' charges, and gives any maximum of the density on a bond between two like atoms of a non-metal or metalloid to those atoms.", "Electrons between the atoms, as in an electride, count as an atom's unless the density has a maximum there.", "The values leave out spin–orbit coupling."], "values": {"mean_charges_e": {"Sc": 1.65, "Mg": 1.6, "Pd": -1.46, "Pt": -1.79}, "mean_basin_volumes_Å3": {"Sc": 10.1, "Mg": 5.6, "Pd": 24.9, "Pt": 26.6}}, "structure": {"cell": {"a": 3.279, "c": 6.246}, "sites": [["Sc", "1a", 0, 0, 0], ["Mg", "1a", 0, 0, 0.4937], ["Pd", "1b", 0.5, 0.5, 0.7381], ["Pt", "1b", 0.5, 0.5, 0.2447]], "relaxed_in": "r²SCAN", "starting_structure": "a calculated one from the Open Quantum Materials Database"}, "ground_state": {"method": "r²SCAN", "program": "our DFT code", "energy_above_hull_meV_per_atom": 28, "magnetic_order": "none"}, "run_times": {"this_property": ["Our DFT code, r²SCAN single point with Bader charges (4 atoms, 3,150 k-points): 22 s on 4 vCPUs (AMD EPYC)."]}}